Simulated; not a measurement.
{"formula": "Sr3Zn3Ga", "space_group": "C2/m", "property": "electric field gradients and quadrupole couplings", "method": {"name": "r²SCAN", "program": "dft", "known_error": "In our tests on 74 crystals, 83 quadrupole couplings of various elements lay typically 10% from the measured ones, and within 25% four times in five, though small ones can be far off."}, "notes": ["The gradients are for atoms at rest. Vzz is the tensor's principal value of largest size. A coupling is the size of eQVzz/h, for the isotope's tabulated quadrupole moment Q (Stone, IAEA, INDC(NDS)-0833, 2021). A site's number counts its element's sites in the structure's order."], "structure": {"cell": {"a": 11.278, "b": 4.666, "c": 15.849, "beta": 110.73}, "sites": [["Sr", "4i", 0.0525, 0, 0.3949], ["Sr", "4i", 0.1034, 0, 0.9211], ["Sr", "4i", 0.2679, 0, 0.236], ["Zn", "4i", 0.365, 0, 0.4569], ["Zn", "4i", 0.4067, 0, 0.9209], ["Zn", "4i", 0.4292, 0, 0.7634], ["Ga", "4i", 0.246, 0, 0.6082]], "relaxed_in": "r²SCAN", "starting_structure": "a calculated one from the Alexandria database"}, "values": {"sites": {"Sr1": {"Vzz_1e21_V_per_m2": 2.58, "asymmetry": 0.09, "isotope": "87Sr", "quadrupole_coupling_size_MHz": 19.0, "highest_NQR_line_MHz": 3.17}, "Sr2": {"Vzz_1e21_V_per_m2": 2.3, "asymmetry": 0.39, "isotope": "87Sr", "quadrupole_coupling_size_MHz": 17.0, "highest_NQR_line_MHz": 2.8}, "Sr3": {"Vzz_1e21_V_per_m2": 3.02, "asymmetry": 0.21, "isotope": "87Sr", "quadrupole_coupling_size_MHz": 22.3, "highest_NQR_line_MHz": 3.7}, "Zn1": {"Vzz_1e21_V_per_m2": 4.62, "asymmetry": 0.69, "isotope": "67Zn", "quadrupole_coupling_size_MHz": 13.6, "highest_NQR_line_MHz": 3.8}, "Zn2": {"Vzz_1e21_V_per_m2": -5.2, "asymmetry": 0.22, "isotope": "67Zn", "quadrupole_coupling_size_MHz": 15.4, "highest_NQR_line_MHz": 4.56}, "Zn3": {"Vzz_1e21_V_per_m2": -6.17, "asymmetry": 0.43, "isotope": "67Zn", "quadrupole_coupling_size_MHz": 18.2, "highest_NQR_line_MHz": 5.28}, "Ga": {"Vzz_1e21_V_per_m2": 4.95, "asymmetry": 0.22, "Vzz_axis": "at 79° to its shortest bond (to Zn)", "isotope": "69Ga", "quadrupole_coupling_size_MHz": 20.5, "highest_NQR_line_MHz": 10.3}}}, "ground_state": {"method": "r²SCAN", "program": "dft", "energy_above_hull_meV_per_atom": 19, "magnetic_order": "none"}, "notes_on_the_results": {"notes": ["By Löwdin's projections, Ga's p orbital along the axis of Vzz holds 0.94 electrons, and the two across it 1.02 each on average. These counts move charge from anions to cations, so they compare only between sites with like neighbours, and to about 0.03 electron. In our tests an imbalance of under 0.2 electron followed the gradient poorly.", "At Sr1, Sr2, Sr3, Zn1, Zn2 and Zn3, a coarser mesh of k-points may change the gradient by up to a quarter, or by 0.04 × 10²¹ V/m² where it is small."]}, "run_times": {"this_property": ["r²SCAN single point with electric field gradients, 2 runs (14 atoms): 26 s (288 k-points) and 36 s (540 k-points) on 16 vCPUs (AMD EPYC).", "r²SCAN single point (14 atoms, 288 k-points): 34 s on 16 vCPUs (AMD EPYC).", "Together these used 26 vCPU-minutes."]}}